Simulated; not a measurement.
{"formula": "Sr8MgPd2", "space_group": "C2/m", "property": "plasma frequency and Fermi velocity", "method": {"name": "r²SCAN", "program": "Our DFT code and BoltzTraP2 26.3.1", "known_error": "In our tests on 28 metals, its plasma frequencies missed the measured ones by 13% in the median and were mostly too high, most of all in the magnets Fe and FeSn, at 1.7 and 2.6 times the measured."}, "notes": ["BoltzTraP2 interpolated the bands from 7952 irreducible k-points. The sums over the Fermi surface are at 300 K, without spin–orbit coupling. The plasma frequency is Drude's, unscreened. All electrons are taken to have one mean free path λ, which isn't calculated. Correlations that make electrons heavier are left out."], "values": {"plasma_frequency_eV": 2.14, "rms_fermi_velocity_1e5_m_per_s": 2.79, "resistivity_times_mean_free_path_1e-16_ohm_m2": 33.3, "lowest_plasma_frequency_eV": 1.97, "highest_plasma_frequency_eV": 2.35, "resistivity_times_mean_free_path_along_best_axis_1e-16_ohm_m2": 28.2, "resistivity_times_mean_free_path_along_worst_axis_1e-16_ohm_m2": 36.9}, "structure": {"cell": {"a": 9.853, "b": 14.545, "c": 6.321, "beta": 102.47}, "sites": [["Sr", "4g", 0, 0.2494, 0], ["Sr", "4i", 0.3827, 0, 0.2099], ["Sr", "8j", 0.1959, 0.1344, 0.5841], ["Mg", "2a", 0, 0, 0], ["Pd", "4h", 0, 0.3137, 0.5]], "relaxed_in": "r²SCAN", "starting_structure": "a calculated one from the Alexandria database"}, "ground_state": {"method": "r²SCAN", "program": "our DFT code", "energy_above_hull_meV_per_atom": 81, "magnetic_order": "none"}, "repeats": [{"of": "a sum over the Fermi surface", "report": ["Fermi surface at 300 K, on the structure that our DFT code relaxed, by BoltzTraP2 on VASP's bands in r²SCAN without spin–orbit coupling.", "The plasma frequency is 2.36 eV at 2° from a, 2.08 along b and 1.97 at 2° from the normal to the ab plane, with a root mean square of 2.14. The root-mean-square velocity is 2.80 × 10⁵ m/s. On its own k-mesh and at 300 K, this sum has 0.90 states per eV and atom at the Fermi level.", "With one mean free path for all electrons, the resistivity times that path is 28.1 × 10⁻¹⁶ Ω m² at 3° from a, 36.3 along b and 36.8 at 3° from the normal to the ab plane, with a harmonic mean of 33.2.", "Each run chooses its own uniform k-mesh, which here has 30,618 points, so part of any difference from another run may be the mesh's."], "run_times": {"this_calculation": ["BoltzTraP2, band interpolation and Boltzmann transport, 5 runs (11 atoms): from 3 s (9 bands, 63 irreducible k-points) to 39 s (9 bands, 2,860 irreducible k-points) on 4 vCPUs, summing to 54 s.", "BoltzTraP2, band interpolation and Boltzmann transport (11 atoms, 9 bands, 7,952 irreducible k-points): 2.6 min on 32 vCPUs (Intel Xeon)."]}}], "notes_on_the_results": {"notes": ["The plasma frequency is 2.35 eV at 2° from a, 2.07 along b and 1.97 at 2° from the normal to the ab plane, with a root mean square of 2.14. On their own k-mesh, these sums have 0.90 states per eV and atom at the Fermi level.", "The resistivity times λ is 28.2 × 10⁻¹⁶ Ω m² at 4° from a, 36.4 along b and 36.9 at 4° from the normal to the ab plane, with a harmonic mean of 33.3."]}, "run_times": {"this_property": ["Our DFT code, r²SCAN single point with band energies, 16 runs (11 atoms, 120 k-points): from 14 s (bands at 63 k-points) to 1.9 min (bands at 1,590 k-points) on 16 vCPUs, summing to 12 min.", "BoltzTraP2, band interpolation and Boltzmann transport, 5 runs (11 atoms): from 2 s (9 bands, 63 irreducible k-points) to 42 s (9 bands, 2,860 irreducible k-points) on 4 vCPUs (AMD EPYC), summing to 56 s.", "BoltzTraP2, band interpolation and Boltzmann transport (11 atoms, 9 bands, 7,952 irreducible k-points): 2.9 min on 32 vCPUs (Intel Xeon).", "Together these used 4.8 vCPU-hours."]}}